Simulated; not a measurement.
{"formula": "Cs3ScPu2Te6", "space_group": "C2/m", "property": "altermagnetism and spin splitting", "method": {"name": "r²SCAN+rVV10", "program": "dft", "known_error": "Its classing of a given order agreed with a second analysis for all 137 antiferromagnets in our tests, so it is as sure as the calculated order and structure."}, "notes": ["These values belong to the calculated collinear order, which may well not be the real one, and another order would have others.", "The values leave out spin–orbit coupling.", "The remaining notes are on the crystal's structure and ground state.", "A partly filled 5f shell has several states in r²SCAN, and a calculation can end in one that is up to 0.1 eV per atom above the lowest, with another gap and another ranking of the magnetic orders.", "The moments on plutonium are the spins alone, without the orbital moment, which opposes the spin and is usually as large or larger. The real moments on plutonium, and their order, may be quite different, or they may vanish. With five 5f electrons plutonium's real moment is about 1 μB at most, and with six it is zero, so a larger spin here doesn't mean a larger real moment.", "With moments on an open 5f shell, the gap in r²SCAN+rVV10 was typically one to two thirds of HSE06's in our tests, both without spin–orbit coupling, which may narrow them.", "r²SCAN+rVV10 can choose the wrong magnetic order, or give one to a crystal that really has none."], "caution": "The crystal's structure or ground state is in some doubt; see the notes after the results.", "values": {"is_altermagnet": false, "largest_spin_moment_within_a_sphere_μB": 4.97}, "structure": {"cell": {"a": 7.799, "b": 13.68, "c": 9.18, "beta": 106.79}, "sites": [["Cs", "2a", 0, 0, 0], ["Cs", "4g", 0, 0.3273, 0], ["Sc", "2d", 0, 0.5, 0.5], ["Pu", "4h", 0, 0.1659, 0.5], ["Te", "4i", 0.2461, 0, 0.691], ["Te", "8j", 0.2206, 0.3417, 0.6876]], "relaxed_in": "r²SCAN+rVV10", "starting_structure": "a calculated one from the Alexandria database"}, "ground_state": {"method": "r²SCAN+rVV10", "program": "dft", "energy_above_hull_meV_per_atom": 8, "magnetic_order": "antiferromagnetic"}, "notes_on_the_results": {"notes": ["In the calculated order, spins are opposed in 1/3 of the Pu–Pu pairs at 4.53 Å. The real crystal's pattern can be another.", "It isn't an altermagnet, since a translation takes one spin's atoms to the other's, which makes the two spins' bands the same at every k-point. None of the orders that were searched is one.", "The remaining notes are on the crystal's structure and ground state.", "The ground state's band edges weren't searched for again with spin–orbit coupling, so its gap with that may be too wide."]}}